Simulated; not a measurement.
{"formula": "Sc3Ir2Ga4", "space_group": "C2/m", "property": "plasma frequency and Fermi velocity", "method": {"name": "r²SCAN", "program": "The DFT code and BoltzTraP2 26.3.1", "known_error": "In our tests on 28 metals, its plasma frequencies missed the measured ones by 13% in the median and were mostly too high, most of all in the magnets Fe and FeSn, at 1.7 and 2.6 times the measured."}, "notes": ["BoltzTraP2 interpolated the bands from 2806 irreducible k-points. The sums over the Fermi surface are at 300 K, without spin–orbit coupling. The plasma frequency is Drude's, unscreened. All electrons are taken to have one mean free path λ, which isn't calculated. Correlations that make electrons heavier are left out."], "values": {"plasma_frequency_eV": 3.76, "rms_fermi_velocity_1e5_m_per_s": 4.64, "resistivity_times_mean_free_path_1e-16_ohm_m2": 17.5, "lowest_plasma_frequency_eV": 3.4, "highest_plasma_frequency_eV": 4.21, "resistivity_times_mean_free_path_along_best_axis_1e-16_ohm_m2": 14.9, "resistivity_times_mean_free_path_along_worst_axis_1e-16_ohm_m2": 21.0}, "structure": {"cell": {"a": 9.893, "b": 4.4, "c": 8.056, "beta": 119.12}, "sites": [["Sc", "2a", 0, 0, 0], ["Sc", "4i", 0.3325, 0, 0.339], ["Ir", "4i", 0.3944, 0, 0.7264], ["Ga", "4i", 0.0797, 0, 0.4087], ["Ga", "4i", 0.3132, 0, 0.9771]], "relaxed_in": "r²SCAN", "starting_structure": "a calculated one from the Alexandria database"}, "ground_state": {"method": "r²SCAN", "program": "dft", "energy_above_hull_meV_per_atom": 33, "magnetic_order": "none"}, "notes_on_the_results": {"notes": ["The plasma frequency is 4.21 eV along b, 3.62 at 3° from the normal to the ab plane and 3.40 at 3° from a, with a root mean square of 3.76. On their own k-mesh, these sums have 0.43 states per eV and atom at the Fermi level.", "The resistivity times λ is 14.9 × 10⁻¹⁶ Ω m² along b, 17.8 at 11° from the normal to the ab plane and 21.0 at 11° from a, with a harmonic mean of 17.5."]}, "run_times": {"this_property": ["r²SCAN single point with band energies, 8 runs (9 atoms, 288 k-points): from 13 s (bands at 134 k-points) to 28 s (bands at 1,403 k-points) on 16 vCPUs (AMD EPYC), summing to 2.6 min.", "BoltzTraP2, band interpolation and Boltzmann transport, 4 runs (9 atoms, 5 bands): from 4 s (134 irreducible k-points) to 44 s (2,806 irreducible k-points) on 4 vCPUs (AMD EPYC), summing to 57 s.", "Together these used 45 vCPU-minutes."]}}